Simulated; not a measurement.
{"fragment": "SiCl2I", "formula": "SiCl2I", "face": "tetragonal MoSi₂(112)", "about": "Part of a network of reactions for the thermal atomic layer deposition of MoSi2 on itself. The slab was cut from the crystal at rev-vdW-DF2's lattice (a = 3.215, c = 7.867 Å), and is 8.3 Å thick, with its lowest 57% of atoms held and Si outermost. In rev-vdW-DF2 it had the lowest surface energy of 19 endings of 9 low-index faces that aren't polar, each in its smallest cell, at chemical potentials midway between those of the film's equilibria with its two neighbouring solids. In rev-vdW-DF2's tests of this slab with Cl, CO and an adatom, a finer k-mesh than the energies' moved an energy of adsorption by up to 0.02 eV (1.8%), a wider cell (where the site was the same) by 0.03 eV (2.3%), and more held layers by 0.09 eV (7.4%), where the percentages are of those energies' mean size. Its outer atoms shift off their symmetric places, in patterns that lie within 0.02 eV a cell of one another. The film is taken to be this form of the crystal, though it may grow in another, or be amorphous.", "method": "Plane-wave PAW DFT. rev-vdW-DF2 made the structures and vibrations, from starts that learned potentials proposed, and r²SCAN+rVV10, optB88-vdW and RPBE are single points on those structures. optB88-vdW is close kin to rev-vdW-DF2, so their agreement shows little, and RPBE has no dispersion, so it binds large fragments too weakly. A star marks what is adsorbed. Each fragment is alone in its cell on a clean face, where a film that grows is crowded and rough. Energies are electronic, with no zero-point energy unless they say so. The slab is Mo24Si60, with its lowest 48 atoms held, in a cell of 1.24 nm² by 25 Å, with a dipole correction. Its k-mesh is 2×2 shifted for structures and 3×3 for energies, which are extrapolated from a Gaussian smearing of 0.2 eV. Each energy had a search for lower electronic states. rev-vdW-DF2's also tested for a magnet, and the other methods have spin only where it found one. Free molecules and solids were relaxed in rev-vdW-DF2 too, in cells and meshes of their own, and each method has one cutoff for them and the slab. Atoms count as bonded within 1.22 times the sum of their covalent radii plus 0.1 Å, and hollows of different stacking aren't told apart. Wavenumbers are with the slab held still, so by the reduced mass the stretch of a bond to one of its atoms is too low, by up to about half where that atom is much the lighter.", "search": "The learned potential PET-MAD relaxed 112 starts, which were made by docking it at random sites. It then tried 64 changes to the lowest. Another learned potential relaxed 144 more starts. DFT relaxed 5 of the proposed structures.", "known_errors": ["Against 9 binding energies of H, O and small molecules on Ru, Rh and Ir, derived from measurements, the mean absolute error was 0.33 eV (29% of the mean size) in rev-vdW-DF2, 0.49 (43%) in r²SCAN+rVV10, 0.33 (29%) in optB88-vdW and 0.29 (25%) in RPBE. In rev-vdW-DF2, all of them were too strong. RPBE's error is mostly that of NH₃ and two alkanes, which it binds too weakly or not at all. In rev-vdW-DF2, 7 differences between them of over 0.2 eV (0.61 on average) were 25% off, and 100% had the right sign. So rev-vdW-DF2 missed our pass mark (0.2 eV and 25%, with differences under 50% off and 85% right in sign). Trends between faces are barely tested. No measured case had a halogen, a precursor or a large ligand, or was on Mo or a compound.", "A random 75 early fragments were searched again, about three times as hard and from another seed. In rev-vdW-DF2 that found a state over 0.1 eV lower (3% of a mean formation energy) in 6 of them, by at most 0.8 eV. The larger ones among them had had about 50 to 65 starts on PET-MAD, where later ones have 112."], "first_starts_that_became_something_else_on_PET-MAD": {"SiClI* + Cl*": 11, "SiCl2* + I*": 11, "SiCl* + Cl* + I*": 3, "SiI* + 2 Cl*": 1, "others": 1}, "formation_energy_eV": {"reaction": "2 HCl(g) + SiH4(g) + HI(g) → SiCl2I* + 3.5 H2(g)", "rev-vdW-DF2": -3.52, "r²SCAN+rVV10": -3.68, "optB88-vdW": -3.68, "RPBE": -2.53, "range": "1.15 eV, 34% of their mean size (0.16 eV without RPBE)", "signs": "agree"}, "in_rev-vdW-DF2": {"bonded": "Si to 1 Si", "bonds_to_the_slab_Å": {"Si2–Si(s)": [2.34]}, "own_bonds_Å": {"Cl1–Si2": 2.08, "Si2–Cl3": 2.07, "Si2–I4": 2.48}, "bader_charge_e": -0.29, "bader_charges_e": {"Cl1": -0.73, "Si2": 1.63, "Cl3": -0.73, "I4": -0.45}, "work_function_eV": {"clean": 4.58, "with_it": 4.97}, "largest_move_of_a_slab_atom_Å": 0.09, "wavenumbers_cm-1": "10 18 22 52 84 98 131 134 231 375 495 528", "structure_Å": "Cl1 0.00 0.00 3.08; Si2 -1.97 0.06 2.42; Cl3 -2.98 -1.45 3.40; I4 -2.95 2.24 3.09; Si(s) -2.00 -0.10 0.08"}, "doubts": ["Some of these results are doubtful; see the notes after them."], "notes_on_the_results": {"doubts": ["In DFT 2 of its 5 starts didn't stay whole, and the lowest of those became SiClI* + Cl*, so this minimum may be a high and short-lived one, whose energy is no guide to how strongly the face binds it."]}, "run_times": ["a search for a fragment's poses with the learned potential PET-MAD (88 atoms): 388 s on 16 vCPUs (AMD EPYC).", "relaxations with a learned potential, and not DFT (88 atoms): 9 s on one shared H100.", "rev-vdW-DF2 relaxation of a slab, 6 runs (84 to 88 atoms): 23 to 163 s each on 16 vCPUs (AMD EPYC).", "rev-vdW-DF2 single point on a slab, with a search for lower electronic states, 3 runs (84 to 88 atoms): 16 to 240 s each on 16 vCPUs (AMD EPYC).", "r²SCAN+rVV10 single point on a slab, with a search for lower electronic states, 2 runs (84 to 88 atoms): 92 to 103 s each on 16 vCPUs (AMD EPYC).", "optB88-vdW single point on a slab, with a search for lower electronic states, 2 runs (84 to 88 atoms): 29 to 40 s each on 16 vCPUs (AMD EPYC).", "RPBE single point on a slab, with a search for lower electronic states, 2 runs (84 to 88 atoms): 41 to 51 s each on 16 vCPUs (AMD EPYC, Intel Xeon).", "rev-vdW-DF2 force constants of an adsorbate by finite differences in the DFT code (88 atoms): 314 s on 16 vCPUs (AMD EPYC)."]}